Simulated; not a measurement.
{"film": "amorphous In–Ga–Zn oxide (In:Ga:Zn = 4:1:1)", "defect": "an added water molecule", "series": "Water molecules in amorphous In–Ga–Zn oxide (In:Ga:Zn = 4:1:1), from site to site", "method": "Plane-wave PAW DFT in our DFT code, at the one k-point (¼, ¼, ¼) and at the film's own fixed lattice. r²SCAN found the structures, with the middle of a smooth cutoff at 330 eV in the searches and then at 540 eV. HSE06, DD-PBE0 and HISS are single points at those structures, at 510 eV. DD-PBE0 has 1/ε∞ = 0.257 of exact exchange, by the film's calculated ε∞, and HISS is a double range-separated hybrid. An even number of electrons was relaxed without spin, and then tested for a lower magnetic state in r²SCAN, but not in the hybrids. \"HSE06, relaxed\" is no single point, but has each structure converged again in HSE06. At each charge DFT relaxed starting structures about the site. Where a first round of those gave a form of the wanted sort, with an even number of electrons, a learned potential proposed more. The lowest form of that sort was taken, which needn't be the lowest in the cell. Where hops were searched, it then settled, step by step, into any lower minimum that it reaches with its charge kept, either over less than 0.2 eV or, if that minimum is no hop away, by a way no higher than its lowest hop. The film wasn't annealed about it. Only the neutral molecule was searched, whole or split into two hydroxyls. For those, each H in turn was also tried on every O within 6 Å of the chosen one, so they needn't be neighbours. The first starts lay within about 3.5 Å of the chosen O, and were followed wherever they relaxed to. No dispersion correction was added, which would lower a molecule's energy in the film. Its turning and rattling are treated as harmonic vibrations, which is crude in a wide void. A formation energy counts from the free molecule at rest. The edges are from a 2×2×2 mesh through Γ. Electrons that spread over more than a quarter of the atoms are the band's, and give no value. Atoms' charges and spins, lengths and harmonic wavenumbers are r²SCAN's, the last with all but the defect's own atoms held. A free energy adds the ideal gases, those atoms' modes and an O₂'s spin states, less the chosen O's three modes for each O of the film that those atoms include or replace, and no other change in the film's vibrations or edges. To see whether the glass itself had relaxed, each of r²SCAN's forms was undone and relaxed, which can miss a gain. A form one hop away wasn't, and may include one. It's the end of a hop that was recorded, and others may end lower. In, Ga and Zn count as bonded to O, F or N within 2.65, 2.35 and 2.5 Å, and to Cl within 0.35 more. Two anions are bonded within 2.1 Å, or 2.3 with Cl. A metal's count of O leaves out an added O₂. Its bond to O is broken or made if it passes that length by 0.15 Å on both sides. Coordinates are in Å from the middle of the defect's anions, or from the O that has most of a lone hole, as are a form's distances to the chosen site and to other forms. The film's change leaves out any atom that is added or taken out, with its bonds.", "film's_making": "The film is modelled by 7 cubic, periodic and stoichiometric cells of 174 atoms, with no surface and no hydrogen of their own. A learned potential cooled each from a melt, at 10 K/ps from 1,900 to 700 K, at no pressure. 1 more of this film's cells was dropped for beginning to crystallise. r²SCAN relaxed the cells to zero pressure, though a cube keeps a shear stress of about 1 GPa, and aged them: it put a vacancy (neutral, and +2) or a proton at each O, or a hydride beside each metal atom, relaxed, undid that and relaxed again, and kept any form that was over 0.04 eV lower with no O–O or metal–metal bond. A wider search can still find lower ones. A sputtered or ALD film isn't made so, and its structure may differ.", "known_errors": "At 30 sites of ten such defects in three compositions, r²SCAN's search was repeated with up to twice the starts and other random shakes. Of their 55 forms, 51 kept their energy within 0.05 eV. The other four differed by 0.3 to 0.5 eV (20 to 35% of r²SCAN's mean gap), two each way, so a search can miss a lower form. In cells four times as large, relaxed again in r²SCAN at the lower cutoff and with no new search, 55 formation energies moved by 0.13 eV, and 39 levels by 0.12 (root mean squares; both about 9% of that gap). Those of charged added O, of two holes and of two trapped electrons moved by up to 0.5. At the same structures, 16 r²SCAN levels differed in VASP by 0.04 eV, and 47 formation energies by 0.08 (root mean squares; 3 and 6% of that gap).", "lab_check": "No energy or level of this defect in an amorphous film was compared with a measurement, so those and their trends with composition are unchecked. In crystals, the enthalpies of making Zn(OH)₂, GaOOH and In(OH)₃ from their metals' oxides and water vapour were compared with measured ones, at 298 K and with r²SCAN's harmonic modes. HSE06's were 20% off (0.14 eV for each H₂O; a root mean square), within our bar of 0.2 eV, DD-PBE0's 19%, HISS's 18% and r²SCAN's 6%. HSE06's changes between metals were off by 97% of the measured changes (0.2 eV), which misses our bar of 50%, mostly as it binds GaOOH's water too weakly. The other hybrids' were about as far off, and r²SCAN's by 25%.", "cell": {"atoms": "In48 Ga12 Zn12 O102", "side_Å": 13.05, "film's_density_g/cm³": 6.37}, "site": "cell 4, site 170, an O that was chosen beside its cell's widest void", "cell's_gap_eV": {"r²SCAN": 1.27, "HSE06": 2.29, "DD-PBE0": 3.04, "HISS": 3.21, "HSE06, relaxed": 2.35}, "charges": [{"charge": "0", "starting_structures": "173", "it_is": "two hydroxyls", "its_anions": [{"atom": "O", "its_metals_(and_how_many_O_each_has)": "In at 2.29 Å (6 O), In at 2.30 Å (6 O), In at 2.36 Å (6 O)", "Bader_charge_e": -1.3}, {"atom": "O", "its_metals_(and_how_many_O_each_has)": "In at 2.16 Å (6 O), In at 2.26 Å (6 O), In at 2.29 Å (6 O)", "Bader_charge_e": -1.3}], "hydrogen": [{"nearest_O_Å": 0.988, "next_O_Å": 1.7, "between_those_O_Å": 2.63, "nearest_O's_metals": "In at 2.29 Å (6 O), In at 2.30 Å (6 O), In at 2.36 Å (6 O)", "other_H_Å": 7.143, "Bader_charge_e": 0.6}, {"nearest_O_Å": 1.033, "next_O_Å": 1.41, "between_those_O_Å": 2.42, "nearest_O's_metals": "In at 2.16 Å (6 O), In at 2.26 Å (6 O), In at 2.29 Å (6 O)", "other_H_Å": 7.143, "Bader_charge_e": 0.63}], "from_the_chosen_site_Å": 5.99, "film's_change": {"furthest_move": "Zn by 1.50 Å", "move_over_0.5_Å": "1 Zn, 4 O and 3 In", "bonds_broken": "3 In–O, 1 Ga–O and 3 Zn–O", "bonds_made": "5 In–O and 2 Zn–O"}, "its_own_atoms'_wavenumbers_cm⁻¹": [3265, 2413, 1262, 1177, 1089, 741, 465, 421, 359, 328, 294, 229], "formation_energy_eV": {"r²SCAN": -1.3, "HSE06": -1.14, "DD-PBE0": -1.18, "HISS": -1.55, "HSE06, relaxed": -1.15}, "to_add_for_a_free_energy_eV": {"against": "0.01 bar of H₂O"}, "lowest_form_of_the_other_sort": {"it_is": "a whole molecule", "its_anions": [{"atom": "O", "its_metals_(and_how_many_O_each_has)": "In at 2.18 Å (6 O), In at 2.47 Å (7 O)", "Bader_charge_e": -1.29}], "hydrogen": [{"nearest_O_Å": 1.004, "next_O_Å": 1.59, "between_those_O_Å": 2.58, "nearest_O's_metals": "In at 2.18 Å (6 O), In at 2.47 Å (7 O)", "other_H_Å": 1.561, "Bader_charge_e": 0.63}, {"nearest_O_Å": 1.078, "next_O_Å": 1.38, "between_those_O_Å": 2.44, "nearest_O's_metals": "In at 2.18 Å (6 O), In at 2.47 Å (7 O)", "other_H_Å": 1.561, "Bader_charge_e": 0.64}], "from_the_chosen_site_Å": 2.5, "film's_change": {"furthest_move": "O by 1.02 Å", "move_over_0.5_Å": "5 O and 1 Zn", "bonds_broken": "1 In–O, 2 Ga–O and 2 Zn–O", "bonds_made": "2 In–O and 2 Zn–O"}, "atoms_within_3.5_Å_xyz": "O 0.00 0.00 0.00; H 0.52 0.80 -0.33; H -0.95 0.28 -0.42; In 0.75 -2.00 -0.43; O -1.98 0.89 -1.11; In 0.09 0.08 2.47; O 1.00 2.18 -0.95; O 0.69 -1.99 1.80; O 1.52 1.53 1.78; O -1.28 -2.22 -1.13; O -1.97 1.02 1.86; O 2.81 -0.67 -0.48; In 2.91 1.35 0.17; In -1.01 2.83 -1.36; In -2.45 -0.80 -2.34", "its_own_atoms'_wavenumbers_cm⁻¹": [2956, 1949, 1551, 1228, 963, 836, 498, 327, 222], "formation_energy_eV": {"r²SCAN": -0.85, "HSE06": -0.49, "DD-PBE0": -0.52, "HISS": -0.65, "HSE06, relaxed": -0.5}, "to_add_for_a_free_energy_eV": {"against": "0.01 bar of H₂O"}}}], "two_hydroxyls_over_the_whole_molecule_eV": {"r²SCAN": -0.46, "HSE06": -0.65, "DD-PBE0": -0.66, "HISS": -0.9, "HSE06, relaxed": -0.65}, "notes": ["At charge 0, the film doesn't go back once the defect is undone, but in r²SCAN stays 0.42 eV over where it began."], "note_on_the_runs": "A run of rough relaxations has up to four, with the time of all and the steps of the longest.", "run_times": ["rough r²SCAN relaxations of a search, in our DFT code, 48 runs (174 to 177 atoms): 336 to 2,122 s each on 4 vCPUs (AMD EPYC, Intel Xeon).", "relaxations with a learned potential, and not DFT (177 atoms): 6 s on one shared H100.", "r²SCAN relaxation and single point, in our DFT code, 4 runs (174 to 177 atoms): 175 to 663 s each on 8 vCPUs (AMD EPYC, Intel Xeon).", "single points in HSE06, DD-PBE0, HISS, with the search for lower states, in our DFT code, 2 runs (177 atoms): 42 to 73 s each on one H100.", "HSE06 relaxation and single point, in our DFT code, 2 runs (177 atoms): 25 to 31 s each on one H100.", "r²SCAN force constants by finite differences, in our DFT code, 3 runs (174 to 177 atoms): 219 to 1,398 s each on 8 vCPUs (AMD EPYC, Intel Xeon).", "the molecule H₂O in each method, with its modes, in our DFT code (3 atoms): 562 s on 8 vCPUs (Intel Xeon).", "rough r²SCAN relaxations of a search, in our DFT code (174 atoms): 46 s on 8 vCPUs (AMD EPYC).", "r²SCAN relaxation and single point, in our DFT code (174 atoms): 15 s on one H200.", "single points in HSE06, DD-PBE0, HISS, with the search for lower states, in our DFT code (174 atoms): 40 s on one H200.", "HSE06 relaxation and single point, in our DFT code (174 atoms): 21 s on one H200.", "single points in r²SCAN, HSE06, DD-PBE0, HISS, with the search for lower states, in our DFT code (174 atoms): 136 s on one H200.", "single points in HSE06, with the search for lower states, in our DFT code (174 atoms): 38 s on one H200."]}